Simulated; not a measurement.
{"formula": "Ni2ZnAl2", "space_group": "P4/mbm", "property": "orbital make-up of the electronic states", "method": {"name": "r²SCAN, with Löwdin's projections of the states", "program": "our DFT code", "known_error": "In our tests on 61 crystals, our DFT code and VASP agreed within 0.05 eV on a centre and 1 point on a share nine times in ten, but another choice of orbitals often changes a share by 10 to 60% of itself, and typically moves a centre by 0.1 eV, or by 0.3 for an early metal's d and 0.7 for a metal's p."}, "notes": ["Our DFT code projects the states on free atoms' orbitals, made orthogonal by Löwdin's method, and our own script averages over energy, so counts and shares are approximate.", "A shell's centre is the mean energy of the middle 80% of its filled states, over all its element's atoms, and its marks are the means around their 10% and 90% points. Its count includes its share of the bonds, so a formally empty shell has one too.", "In our tests against measurement (in arXiv:1505.05245 and arXiv:2007.11150), r²SCAN put the d states of Zn and Cd 1.6 to 3.2 eV too high.", "Energies are from the Fermi level, and states are counted down to −12 eV, or −17 for Zn 3d and Al 3p. A shell may have gaps between its marks, so its centre is a mean and needn't be a level. Weight in a distant band can pull a mark far out, and the centre too.", "Densities of states are of both spins, and are converged to about 5%, except beside narrow peaks and in dips. Those at the Fermi level are averaged over about 0.1 eV, so beside a steep edge they take in its tail.", "The rest of the states lies in shells that aren't named, such as most elements' outer s, or in no orbital, as between the atoms. Most metals' empty p shells aren't projected on, so their neighbours' counts and shares take in part of that weight."], "structure": {"cell": {"a": 6.668, "c": 2.861}, "sites": [["Ni", "4g", 0.1449, 0.6449, 0], ["Zn", "2a", 0, 0, 0], ["Al", "4h", 0.3491, 0.8491, 0.5]], "relaxed_in": "r²SCAN", "starting_structure": "a calculated one from the Alexandria database"}, "values": {"filled_shells": {"Ni 3d": {"electrons_per_atom": 9.0, "centre_eV": -2.4, "lower_mark_eV": -3.9, "upper_mark_eV": -1.2}, "Zn 3d": {"electrons_per_atom": 10.0, "centre_eV": -7.81, "lower_mark_eV": -8.1, "upper_mark_eV": -7.3}, "Al 3p": {"electrons_per_atom": 2.6, "centre_eV": -4.35, "lower_mark_eV": -8.4, "upper_mark_eV": -1.1}}, "states_at_the_fermi_level_per_eV_per_atom": 0.22, "mean_states_per_eV_per_atom_in_ranges_from_the_fermi_level": {"−1.5 to 0 eV": 0.47, "−0.3 to 0 eV": 0.25, "0 to 0.3 eV": 0.2, "0 to 1.5 eV": 0.25}, "shares_at_the_fermi_level_percent": {"Ni 3d": 45, "Al 3p": 33, "Zn 3d": 1, "the rest": 21}, "states_at_the_fermi_level_per_eV_per_atom_of_its_element": {"Ni 3d": 0.25, "Zn 3d": 0.005, "Al 3p": 0.18}}, "ground_state": {"method": "r²SCAN", "program": "our DFT code", "energy_above_hull_meV_per_atom": 105, "magnetic_order": "none"}, "notes_on_the_results": {"notes": ["Within 1.5 eV of the Fermi level the density of states, per eV and atom and averaged over about 0.1 eV, is highest (0.76) at −1.35 eV. Within 1.5 eV of the Fermi level it is lowest (0.17) at +0.35 eV."]}, "run_times": {"this_property": ["Our DFT code, r²SCAN single point with density of states (10 atoms, 432 k-points, 2,300-point k-mesh for the density of states): 26 s on 16 vCPUs (Intel Xeon)."]}}